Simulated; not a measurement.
{"formula": "Sr3CaCu2O6", "space_group": "Cm", "property": "Bader charges", "method": {"name": "r²SCAN+U (U = 3 eV on Cu), with Bader's analysis of the density", "program": "our DFT code", "known_error": "In our tests on over 100 crystals, our DFT code's and VASP's mean charges of an element differed by 0.01 e in the median, and by about 0.3 e at most, in perchlorates, where our DFT code's match a calculation with all the electrons."}, "notes": ["Sites are numbered by element in the order of the structure's list, and are given only where an element's atoms differ by 0.05 e or more.", "A Bader charge is not an oxidation state: in a salt it's usually smaller, and in an alloy it also counts how the atoms share the space.", "Our own script averages the atoms' charges, and gives any maximum of the density on a bond between two like atoms of a non-metal or metalloid to those atoms.", "The remaining notes are on the crystal's structure and ground state.", "In our tests on ten oxides and oxychlorides of divalent Cu, the gap in r²SCAN with a U missed measured ones by 0.4 eV on average, and was from 1.0 too narrow to 0.4 too wide.", "r²SCAN+U can choose the wrong magnetic order, or give one to a crystal that really has none."], "values": {"mean_charges_e": {"Sr": 1.55, "Ca": 1.57, "Cu": 0.95, "O": -1.36}, "charges_of_unlike_sites_e": {"O1": -1.3, "O2": -1.3, "O3": -1.39, "O4": -1.39, "O5": -1.38, "O6": -1.38}, "mean_basin_volumes_Å3": {"Sr": 16.0, "Ca": 12.1, "Cu": 11.9, "O": 14.0}}, "structure": {"cell": {"a": 13.03, "b": 3.88, "c": 6.883, "beta": 105.29}, "sites": [["Sr", "2a", 0, 0, 0], ["Sr", "2a", 0.0019, 0, 0.4969], ["Sr", "2a", 0.2969, 0, 0.6467], ["Ca", "2a", 0.2966, 0, 0.1463], ["Cu", "2a", 0.6493, 0, 0.3142], ["Cu", "2a", 0.6502, 0, 0.8319], ["O", "2a", 0.1524, 0, 0.3158], ["O", "2a", 0.1529, 0, 0.8335], ["O", "2a", 0.4903, 0, 0.2434], ["O", "2a", 0.4938, 0, 0.7445], ["O", "2a", 0.8049, 0, 0.3894], ["O", "2a", 0.8048, 0, 0.9124]], "relaxed_in": "r²SCAN+U (U = 3 eV on Cu)", "starting_structure": "a calculated one from the Materials Project"}, "ground_state": {"method": "r²SCAN+U", "program": "our DFT code", "energy_above_hull_meV_per_atom": 11, "magnetic_order": "antiferromagnetic"}, "run_times": {"this_property": ["Our DFT code, r²SCAN+U single point with Bader charges (24 atoms, 120 k-points, spin-polarised): 71 s on 16 vCPUs (AMD EPYC)."]}}